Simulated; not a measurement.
{"formula": "MgV2O6", "space_group": "Amm2", "property": "phonon spectrum", "method": {"name": "harmonic phonons by finite displacements in r²SCAN", "program": "The DFT code for the forces and phonopy 4.13 for the interpolation, with our own scripts for the force constants and sums", "known_error": "In our tests of r²SCAN on insulators without moments, the highest optical frequency at Γ, without any longitudinal shift, was typically 1.3% from the measured one (91 crystals) and the entropy at 298 K 1.2% (62), with nine in ten within about 6 and 4%, but one soft polar mode was 30% too low."}, "notes": ["The force constants are from frozen waves at 6 distinct wavevectors, on a superlattice that is at least 10 Å across.", "The LO–TO splitting is from Born charges and ε∞ found by perturbation theory with r²SCAN.", "The optical frequencies at Γ are without the shift of the longitudinal modes.", "The sums over the modes are given whether or not the crystal survives to each temperature, and leave out anharmonicity and thermal expansion.", "An instability between the calculated wavevectors could be missed, as could a weak one to a uniform strain.", "The Debye temperature is that of a Debye spectrum with the same mean frequency, and can lie far from the usual one, which rests on the sound waves.", "Wavevectors q are in the reciprocal axes of the conventional cell.", "The remaining notes are on the crystal's structure and ground state.", "In our tests on thirteen oxides of pentavalent V, the gap in r²SCAN was from 13% narrower than the measured one to 30% wider, and more often wider."], "caution": "Some of these results are doubtful; see the notes after them.", "structure": {"cell": {"a": 5.134, "b": 5.42, "c": 9.587}, "sites": [["Mg", "2a", 0, 0, 0], ["V", "2a", 0, 0, 0.3756], ["V", "2b", 0.5, 0, 0.4986], ["O", "2a", 0, 0, 0.205], ["O", "2b", 0.5, 0, 0.6624], ["O", "8f", 0.2426, 0.2228, 0.44]], "relaxed_in": "r²SCAN", "starting_structure": "a calculated one from the Materials Project"}, "values": {"has_imaginary_modes": false, "highest_frequency_cm-1": 1106, "optical_frequencies_at_gamma_cm-1": [61, 134, 145, 207, 211, 236, 239, 249, 318, 343, 354, 382, 404, 433, 452, 496, 498, 616, 642, 713, 732, 778, 984, 1076], "highest_longitudinal_frequency_at_gamma_cm-1": 1106, "frequencies_at_zone_boundary_cm-1": {"q = (0, 0, 1)": [34, 38, 92, 98, 129, 158, 204, 207, 230, 241, 262, 327, 328, 347, 362, 405, 432, 471, 492, 497, 616, 646, 712, 746, 783, 1043, 1102], "q = (0, 1/2, 1/2)": [44, 63, 91, 138, 145, 150, 158, 218, 239, 265, 298, 305, 325, 352, 396, 406, 448, 460, 467, 545, 616, 681, 715, 735, 780, 1008, 1083], "q = (1/2, 0, 0)": [46, 54, 65, 90, 185, 219, 223, 229, 235, 293, 296, 306, 364, 385, 396, 424, 448, 476, 552, 563, 586, 708, 714, 771, 785, 983, 1072], "q = (1/2, 0, 1)": [57, 69, 99, 123, 206, 211, 233, 248, 257, 276, 285, 290, 301, 398, 402, 426, 440, 477, 553, 564, 587, 710, 721, 728, 736, 1016, 1083], "q = (1/2, 1/2, 1/2)": [58, 62, 68, 146, 151, 212, 224, 225, 279, 285, 298, 318, 324, 377, 415, 420, 463, 493, 553, 618, 647, 674, 702, 716, 721, 996, 1076]}, "dispersion_cm-1": {"(ζ, 0, 0)": {"ζ = 0": [0, 0, 0, 61, 134, 146, 207, 212, 239, 249, 257, 343, 343, 382, 404, 433, 452, 474, 498, 616, 642, 712, 732, 764, 778, 984, 1076], "ζ = 1/4*": [19, 38, 62, 100, 166, 181, 215, 215, 234, 264, 265, 328, 362, 393, 400, 427, 452, 468, 514, 598, 620, 709, 724, 769, 781, 984, 1074], "ζ = 1/2": [46, 54, 65, 90, 185, 219, 223, 229, 235, 293, 296, 306, 364, 385, 396, 424, 448, 476, 552, 563, 586, 708, 714, 771, 785, 983, 1072]}, "(0, ζ, 0)": {"ζ = 0": [0, 0, 0, 61, 135, 145, 207, 211, 236, 243, 249, 318, 350, 354, 382, 433, 448, 452, 496, 498, 618, 713, 732, 749, 778, 984, 1076], "ζ = 1/2*": [61, 73, 81, 136, 145, 153, 154, 217, 244, 270, 299, 305, 327, 352, 379, 418, 448, 457, 467, 545, 616, 681, 711, 747, 781, 1001, 1082], "ζ = 1": [34, 38, 92, 98, 129, 158, 204, 207, 230, 241, 262, 327, 328, 347, 362, 405, 432, 471, 492, 497, 616, 646, 712, 746, 783, 1043, 1102]}, "(0, 0, ζ)": {"ζ = 0": [0, 0, 0, 61, 134, 145, 207, 211, 236, 239, 253, 318, 343, 354, 404, 412, 433, 455, 496, 498, 616, 642, 713, 737, 783, 1039, 1106], "ζ = 1/2*": [24, 24, 67, 84, 123, 140, 207, 207, 235, 239, 256, 324, 336, 358, 378, 404, 432, 470, 494, 498, 616, 645, 712, 741, 783, 1041, 1104], "ζ = 1": [34, 38, 92, 98, 129, 158, 204, 207, 230, 241, 262, 327, 328, 347, 362, 405, 432, 471, 492, 497, 616, 646, 712, 746, 783, 1043, 1102]}}, "density_of_states": {"bin_width_cm-1": 100, "percent_of_modes": [12, 11, 17, 13, 14, 7, 7, 11, 0, 1, 6, 0]}, "mean_frequency_cm-1": 419, "mean_frequency_by_element_cm-1": {"Mg": 321, "V": 371, "O": 452}, "debye_temperature_of_the_mean_frequency_K": 805, "widest_gap_cm-1": 198, "branch_groups": [{"branches": 25, "range_cm-1": [0, 785], "kinetic_energy_percent": {"O": 66, "V": 22, "Mg": 12}}, {"branches": 1, "range_cm-1": [983, 1043], "kinetic_energy_percent": {"O": 77, "V": 23}}, {"branches": 1, "range_cm-1": [1072, 1106], "kinetic_energy_percent": {"O": 74, "V": 26}}], "zero_point_energy_meV_per_atom": 78.0, "vibrational_free_energy_meV_per_atom": {"50 K": 78, "100 K": 76, "200 K": 67, "298 K": 51, "600 K": -31, "1000 K": -194}, "vibrational_entropy_J_per_K_mol_atoms": {"50 K": 1.9, "100 K": 5.3, "200 K": 12.4, "298 K": 18.6, "600 K": 32.8, "1000 K": 44.7}, "isochoric_heat_capacity_J_per_K_mol_atoms": {"50 K": 3.1, "100 K": 7.1, "200 K": 13.7, "298 K": 17.6, "600 K": 22.4, "1000 K": 23.9}, "isochoric_specific_heat_at_298_K_J_per_g_K": 0.714, "mean_on_site_force_constant_N_per_m": {"Mg": 169, "V": 657, "O": 266}, "rms_displacement_along_one_axis_at_298_K_Å": null, "rms_displacement_along_one_axis_at_0_K_Å": null, "rms_displacement_by_axis_at_298_K_Å": null}, "measured": ["Measured on Mg(VO3)2 (C2/m): heat capacity 39.47 cal/(mol K) (298 K).", "Measured on Mg(VO3)2 (C2/m): heat capacity 39.47 cal/(mol K), or 18.35 J/(K·mol of atoms) (298 K).", "Measured on MgV2O6 (C2/m): heat capacity 165.5 J/(mol K) (295.95 K).", "Measured on MgV2O6 (C2/m): highest zone-centre phonon 925 cm⁻¹ (powder, Raman).", "Measured on Mg(VO3)2 (C2/m): standard entropy 161 J/(mol K) (298 K).", "Measured on Mg(VO3)2 (C2/m): standard entropy 161 J/(mol K), or 17.9 J/(K·mol of atoms) (298 K).", "Measured on MgV2O6 (C2/m): standard entropy 160.7 J/(mol K) (298 K)."], "ground_state": {"method": "r²SCAN", "program": "dft", "energy_above_hull_meV_per_atom": 81, "magnetic_order": "none"}, "notes_on_the_results": {"notes": ["No mode is imaginary at the wavevectors that were calculated. Between them the interpolation dips to 6i cm⁻¹ in a few modes, which is probably its own error.", "The zone's boundary is listed only where a wave doubles the cell. The softest mode there has 46% of its kinetic energy on O and 45% on V, and moves the atoms mostly along b. O moves furthest.", "The displacements are unsettled and may be far off, and the sums at 50 to 200 K are less sure than the rest, since they rest on the longest waves, which the interpolation makes too soft.", "The dispersion's lines are in the reciprocal axes of the conventional cell, and run from Γ up to the wave that doubles the primitive cell. A point with * is interpolated, which is least sure for the lowest branches, and can make a real mode imaginary. At ζ = 0 the longitudinal modes have their shift for that direction. Here the interpolation may well make the lowest modes too soft.", "The remaining notes are on the crystal's structure and ground state.", "The crystal lies 81 meV per atom above another structure of this formula, one built by analogy with a form of NiV₂O₆, in space group C2/c.", "Another structure of this formula, a measured one (COD 1522587) in space group C2/m, lies 68 meV per atom below the crystal."]}, "run_times": {"this_property": ["r²SCAN single point, 17 runs (9 atoms, 6×6×6 k-mesh): 18 to 25 s each on 4 vCPUs (AMD EPYC), summing to 6.6 min.", "r²SCAN single point, 54 runs (18 atoms, 108 k-points): 11 to 17 s each on 16 vCPUs (AMD EPYC), summing to 13 min.", "r²SCAN DFPT permittivity and Born charges with their ground state (9 atoms, 120 k-points, further k-points of its own for the field's response): 10 s on 16 vCPUs (AMD EPYC).", "phonopy, phonon spectrum and thermal properties from given force constants (9 atoms): 3 s on 4 vCPUs (AMD EPYC).", "phonopy, phonon density of states from given force constants (9 atoms): 2 s on 4 vCPUs (AMD EPYC).", "phonopy, phonon dispersion from given force constants (9 atoms): 2 s on 4 vCPUs (AMD EPYC).", "Together these used 3.8 vCPU-hours."]}}